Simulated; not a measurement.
{"formula": "Bi2SiO5", "space_group": "C2/c", "property": "lattice thermal conductivity", "of": {"temperature_K": 300}, "method": {"name": "the phonons' Boltzmann equation with three-phonon, four-phonon and isotope scattering, and wave-like tunnelling between branches, on forces from r²SCAN", "program": "The DFT code, phono3py 4.13 and FourPhonon 1.3, with our own scripts for the force constants", "known_error": "In our test of r²SCAN near 300 K on 7 crystals with such strongly damped phonons, it was typically a factor of 1.4 from the measured value, and mostly too low."}, "notes": ["The crystal is taken as perfectly ordered, and any mixing of its elements on one kind of site, as in a solid solution, would usually lower the conductivity, and greatly if their masses differ widely.", "The conductivity is a mean over directions, for the perfect lattice as it is at 0 K, whether or not that survives to this temperature.", "The force constants were fitted to the forces in 70 randomly displaced supercells, with Born charges found by perturbation theory with r²SCAN.", "The strongest bonds set the cubic forces' share, which says little of a loosely held atom.", "The carriers' medians are weighted by the heat that each mode carries, and that of the free path needn't be the product of the other two. These medians follow whichever modes still carry the heat, so more scattering can raise them.", "Branches are counted from the lowest at each wavevector.", "The phonons' mesh has 210 wavevectors, and a listed mode's share of the heat is that of all its equivalent wavevectors together. The modes nearest Γ also stand for the longer waves that the mesh misses, so their shares, and those of the lowest frequencies, depend on the mesh. The four-phonon rates are sampled at random, so the lifetime and share of a mode that is scattered mostly that way can be far off.", "Tunnelling between branches is in the conductivity, and is left out of the shares of the heat and of the medians.", "An element's sites are numbered in the order in which the structure lists them.", "Wavevectors q are in the reciprocal axes of the conventional cell.", "The vibrations are calculated without spin–orbit coupling, which can shift them with such heavy atoms.", "The remaining notes are on the crystal's structure and ground state.", "With spin–orbit coupling a gap in r²SCAN is usually too narrow, so it needn't be nearer the real one than the gap without."], "caution": "Some of these results are doubtful; see the notes after them.", "structure": {"cell": {"a": 14.447, "b": 6.884, "c": 11.095, "beta": 121.52}, "sites": [["Bi", "8f", 0.0471, 0.2461, 0.4877], ["Bi", "8f", 0.1474, 0.109, 0.8406], ["Si", "8f", 0.1802, 0.4176, 0.3211], ["O", "8f", 0.0208, 0.0788, 0.9004], ["O", "8f", 0.0987, 0.5223, 0.1707], ["O", "8f", 0.1269, 0.2117, 0.3286], ["O", "8f", 0.1932, 0.4461, 0.9505], ["O", "8f", 0.1998, 0.1151, 0.6569]], "relaxed_in": "r²SCAN", "starting_structure": "a calculated one from the Alexandria database"}, "values": {"conductivity_W_per_m_K": 1.2, "conductivity_by_axis_W_per_m_K": {"a": 1.2, "b": 1.2, "c": 1.2}, "principal_conductivities_W_per_m_K": [1.1, 1.2, 1.2], "isotopically_pure_conductivity_W_per_m_K": 1.2, "conductivity_in_100_nm_grains_W_per_m_K": 1.1, "conductivity_by_axis_within_one_100_nm_grain_W_per_m_K": {"a": 1.1, "b": 1.1, "c": 1.2}, "frequency_below_which_heat_is_carried_in_100_nm_grains_cm-1": {"50%": 59, "90%": 397}, "percent_of_heat_by_the_lowest_three_branches_in_100_nm_grains": 41, "lattice_thermal_diffusivity_mm2_per_s": 0.54, "isochoric_heat_capacity_MJ_per_m3_K": 2.16, "heat_carriers": {"median_free_path_nm": 1.6, "median_speed_km_per_s": 1.6, "median_lifetime_ps": 1.6, "percent_of_heat_capacity_that_carries_half_the_heat": 3.3}, "frequency_below_which_heat_is_carried_cm-1": {"50%": 50, "90%": 383}, "percent_of_heat_by_frequency_cm-1": {"0 to 50": 50, "50 to 100": 14, "100 to 150": 7, "150 to 200": 5, "200 to 250": 6, "250 to 300": 3, "300 to 350": 3, "350 to 400": 3, "400 to 450": 2, "450 to 500": 3, "over 500": 4}, "percent_of_heat_by_branch": {"1": 15, "2": 21, "3": 9, "4": 2, "5": 2, "6": 2, "7 to 96": 49}, "modes_that_carry_the_most_heat": [{"branch": 2, "at": "q = (1/3, 0, −1/5)", "equivalent_wavevectors": 2, "frequency_cm-1": 17, "speed_km_per_s": 2.6, "lifetime_ps": 21, "percent_of_heat": 4.8}, {"branch": 2, "at": "q = (0, 0, 1/5)", "equivalent_wavevectors": 2, "frequency_cm-1": 17, "speed_km_per_s": 2.5, "lifetime_ps": 17, "percent_of_heat": 3.1}, {"branch": 2, "at": "q = (0, 1/7, 1/5)", "equivalent_wavevectors": 4, "frequency_cm-1": 21, "speed_km_per_s": 2.2, "lifetime_ps": 9.0, "percent_of_heat": 2.3}, {"branch": 3, "at": "q = (0, 0, 1/5)", "equivalent_wavevectors": 2, "frequency_cm-1": 23, "speed_km_per_s": 3.3, "lifetime_ps": 6.8, "percent_of_heat": 2.2}, {"branch": 1, "at": "q = (1/3, 0, −1/5)", "equivalent_wavevectors": 2, "frequency_cm-1": 15, "speed_km_per_s": 1.6, "lifetime_ps": 22, "percent_of_heat": 2.0}, {"branch": 1, "at": "q = (1/3, 1/7, −1/5)", "equivalent_wavevectors": 4, "frequency_cm-1": 22, "speed_km_per_s": 1.9, "lifetime_ps": 9.2, "percent_of_heat": 1.8}, {"branch": 1, "at": "q = (0, 1/7, 0)", "equivalent_wavevectors": 2, "frequency_cm-1": 13, "speed_km_per_s": 1.8, "lifetime_ps": 18, "percent_of_heat": 1.7}, {"branch": 2, "at": "q = (0, 1/7, 0)", "equivalent_wavevectors": 2, "frequency_cm-1": 15, "speed_km_per_s": 2.1, "lifetime_ps": 12, "percent_of_heat": 1.7}], "heat_capacity_weighted_anharmonic_linewidth_percent_of_frequency": 7.4, "cubic_forces_at_classical_thermal_displacements_percent_of_harmonic": 14, "four_phonon_percent_of_heat_carrying_phonons_scattering": 17, "tunnelling_percent_of_conductivity": 58}, "ground_state": {"method": "r²SCAN", "program": "dft", "energy_above_hull_meV_per_atom": 49, "magnetic_order": "none"}, "notes_on_the_results": {"notes": ["The direction of the lowest principal value lies 21° from the normal to b and c.", "The conductivity would be 10% higher without four-phonon scattering, and unchanged in the relaxation-time approximation.", "Our own correction for the longest sound waves, which phono3py's mesh samples poorly, gives 5% of the conductivity.", "The grains' walls are taken to scatter every phonon. The conductivity in grains includes 0.68 W/(m K) of tunnelling, which was calculated again with the walls' scattering added to the modes' widths. The values by axis within one grain include tunnelling.", "Tunnelling isn't calculated again for the mean values without four-phonon scattering and with one isotope of each element, but is held at 0.68 W/(m K).", "By the fitted force constants, the lowest optical mode at Γ is 40 cm⁻¹, with 81% of its kinetic energy on Bi (53% on Bi1 and 27% on Bi2) and 18% on O; and the lowest mode of the waves that double the cell, at q = (0, 0, 1/2), is 30 cm⁻¹, with 76% of its kinetic energy on Bi (45% on Bi2 and 31% on Bi1) and 18% on O. Under 40 cm⁻¹ the fit can be off by tens of cm⁻¹, and can hide a weak instability. A mode can be low because its atoms are heavy, so these shares needn't show which atom is held most loosely.", "At 300 K its phonons are strongly damped. Heat then also shifts their frequencies, which is left out, and can change the value by a third or more.", "A separate calculation of its harmonic spectrum, by frozen waves, found no imaginary mode at its own wavevectors.", "The remaining notes are on the crystal's structure and ground state.", "The crystal's relaxation moved far from the starting structure.", "Another structure of this formula, one from the Materials Project in space group Cmc2_1, lies 38 meV per atom below the crystal.", "Without spin–orbit coupling, a wide gap in r²SCAN of an oxide of Bi is typically within about 10% of the measured edge of absorption."]}, "run_times": {"this_property": ["Drawing of randomly displaced supercells: 4 s on 4 vCPUs (Intel Xeon).", "r²SCAN single point, 74 runs: from 8 s (96 atoms, 2 k-points) to 50 s (160 atoms, 6 k-points) on 16 vCPUs, summing to 23 min.", "r²SCAN DFPT permittivity and Born charges with their ground state (32 atoms, 24 k-points, further k-points of its own for the field's response): 17 s on 16 vCPUs (AMD EPYC).", "phono3py and FourPhonon, phonon Boltzmann transport with three-phonon scattering and randomly sampled four-phonon processes, after a fit of force constants to given forces (32 atoms, 210 three-phonon q-points): 17 min on 16 vCPUs (AMD EPYC).", "Together these used 11 vCPU-hours."]}}